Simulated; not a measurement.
{"formula": "BaCuSF", "space_group": "P4/nmm", "property": "relaxed structure and ground state", "method": {"name": "r²SCAN", "program": "ABINIT 10.8.3", "in_general": "The crystal is relaxed with density functional theory in ABINIT, a plane-wave PAW code, using r²SCAN, a meta-GGA functional, with spin. DFT starts from a learned potential's guess (PET-MAD or PET-OMat) where that lies near the starting structure, and from the starting structure too where the guess goes far. A few collinear magnetic orders are tried wherever a moment survives, and the relaxation keeps the starting symmetry unless such an order lowers it. All this is at 0 K, for perfectly ordered crystals, without zero-point energy, spin–orbit coupling, a Hubbard U or long-range dispersion forces. ABINIT's PAW files are the JTH set, which was made with PBE.", "caveats": ["With this program's PAW files, the formation energies of some oxides, nitrides and fluorides lay 0.04 to 0.07 eV per atom from another program's in tests."]}, "values": {"volume_Å3_per_atom": 19.21, "density_g_per_cm3": 5.44, "formation_energy_eV_per_atom": -2.256, "band_gap_eV": 1.85, "least_direct_gap_eV": 1.85, "magnetic_order": "none"}, "structure": {"origin_choice": 2, "cell": {"a": 4.108, "c": 9.106}, "sites": [["Ba", "2c", 0.25, 0.25, 0.3205], ["Cu", "2a", 0.75, 0.25, 0], ["S", "2c", 0.25, 0.25, 0.8576], ["F", "2b", 0.75, 0.25, 0.5]], "relaxed_in": "r²SCAN", "starting_structure": "a calculated one from the Materials Project", "before_relaxation": {"space_group": "P4/nmm", "origin_choice": 2, "cell": {"a": 4.13, "c": 9.106}, "sites": [["Ba", "2c", 0.25, 0.25, 0.3199], ["Cu", "2a", 0.75, 0.25, 0], ["S", "2c", 0.25, 0.25, 0.8565], ["F", "2b", 0.75, 0.25, 0.5]]}}, "notes_on_the_results": {"notes": ["Relaxed BaCuSF: space group P4/nmm, 8 atoms in the primitive cell, 19.21 Å³ per atom, 5.44 g/cm³", "Neighbours: Ba has 4 F at 2.63 Å and 4 S at 3.33 Å [BaF₄S₄ square antiprism]. Cu has 4 S at 2.43 Å and 4 Cu at 2.90 Å [CuS₄ tetrahedron, angles 107 to 115°]. S has 4 Cu at 2.43 Å and 4 Ba at 3.33 Å. F has 4 Ba at 2.63 Å. The shortest Ba–Cu distance is 3.57 Å.", "Formation energy: −2.256 eV per atom, from bcc Ba (space group Im-3m), fcc Cu (space group Fm-3m), orthorhombic S₈ (space group Fddd) and F₂ molecules.", "Magnetism: no moments survive from a start with parallel spins.", "Band gap (r²SCAN): 1.85 eV, direct, at Γ."]}, "run_times": {"this_calculation": ["ABINIT, r²SCAN single point, 2 runs (8 atoms): 2.3 min (128 k-points) and 2.6 min (32 k-points, spin-polarised, light settings) on 16 vCPUs.", "The learned potential PET-OMat, finite-difference Hessian to precondition DFT's relaxation (8 atoms): 10 s on 4 vCPUs (AMD EPYC).", "ABINIT, r²SCAN relaxation (8 atoms, 32 k-points, 3 steps): 3.8 min on 16 vCPUs (AMD EPYC).", "ABINIT, r²SCAN single point with band energies (8 atoms, 64 k-points, bands at 66 k-points): 2.9 min on 16 vCPUs (AMD EPYC).", "Together these used 3.1 vCPU-hours."]}}